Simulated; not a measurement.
{"step": "cyclo[CCHCH(O)CH2CH2CH]* + O* → cyclo[CCCH2CH2CH(O)CH]* + OH*", "face": "W(110)", "about": "Part of a network of reactions for the thermal atomic layer deposition of W on itself. The slab was cut from the crystal at rev-vdW-DF2's lattice (a = 3.172 Å), and is 6.7 Å thick, with its lowest 50% of atoms held. In rev-vdW-DF2's tests of this slab with Cl, CO and an adatom, a finer k-mesh than the energies' moved an energy of adsorption by up to 0.04 eV (2.1%), a wider cell (where the site was the same) by 0.010 eV (0.5%), and more held layers by 0.02 eV (0.8%), where the percentages are of those energies' mean size.", "method": "Plane-wave PAW DFT in our DFT code. rev-vdW-DF2 made the structures and vibrations, from starts that learned potentials proposed, and r²SCAN+rVV10, optB88-vdW and RPBE are single points on those structures. optB88-vdW is close kin to rev-vdW-DF2, so their agreement shows little, and RPBE has no dispersion, so it binds large fragments too weakly. A star marks what is adsorbed. Each fragment is alone in its cell on a clean face, where a film that grows is crowded and rough. Energies are electronic, with no zero-point energy unless they say so. The slab is W64, with its lowest 32 atoms held, in a cell of 1.14 nm² by 25 Å, with a dipole correction. Its k-mesh is 3×3 for structures and 3×3 for energies, which are extrapolated from a Gaussian smearing of 0.2 eV. Each energy had a search for lower electronic states. rev-vdW-DF2's also tested for a magnet, and the other methods have spin only where it found one. Wavenumbers are with the slab held still, so by the reduced mass the stretch of a bond to one of its atoms is too low, by up to about half where that atom is much the lighter. Reactants and products are each at their lowest found, and apart, from runs that aren't among those timed here. Atoms count as bonded within 1.22 times the sum of their covalent radii plus 0.1 Å, and hollows of different stacking aren't told apart.", "search": "The learned potential PET-MAD began 18 scans and 40 guesses with the bonds half made, and refined the lowest, which it also tried at 24 other places. Another learned potential climbed from 32 copies of the lowest tops. DFT tried 2 of the lowest paths, and a lower one may exist. Moves between sites and conformers are taken to be faster than the step. One calculator jumped between all these structures, which is the likely cause of any warning on its trajectory's energy.", "known_errors": ["Against 15 barriers of small molecules on Ru, Rh, Ir and NiAl, derived from measurements (three are those of functionals that match molecular beams, one of them RPBE), the mean absolute error was 0.41 eV (46% of the mean size) in rev-vdW-DF2, 0.50 (55%) in r²SCAN+rVV10, 0.35 (39%) in optB88-vdW and 0.16 (18%) in RPBE. On average rev-vdW-DF2 put the 7 from the gas 0.56 eV (77%) too low, the 5 splittings on the surface 0.29 eV (31%) too low and the 3 recombinations 0.28 eV (22%) too high. In rev-vdW-DF2, 29 differences between them of over 0.2 eV (0.87 on average) were 58% off, and 86% had the right sign. So rev-vdW-DF2 missed our pass mark (0.2 eV and 25%, with differences under 50% off and 85% right in sign). RPBE met it. Trends between faces are barely tested. No measured case had a halogen, a precursor or a large ligand, or was on Mo or a silicide.", "A random 162 steps were searched again on PET-MAD alone, about three times as hard and from another seed. In rev-vdW-DF2 its top was over 0.1 eV lower (about 14% of a typical barrier) in 24, and that much higher in 11. Only 10 of the lower ones were converged saddles that lead to the products, and those were at most 0.5 eV lower.", "As a test of the program alone, VASP made r²SCAN+rVV10 single points on the same structures for 1099 steps of smaller fragments without spin. Its barriers differed from our DFT code's by a mean 0.004 eV (0.6% of their mean size), and by at most 0.03."], "outcome": "The top is a saddle that was converged on DFT's forces, with a negative curvature along its mode. DFT relaxations from its two sides gave the structures before and after it. Those could stop at 0.05 eV/Å, so either may be a shelf and no true minimum.", "top_above_the_reactants_eV": {"rev-vdW-DF2": 1.11, "r²SCAN+rVV10": 1.17, "optB88-vdW": 1.17, "RPBE": 1.15, "range": "0.06 eV, 5% of their mean size (0.06 eV without RPBE)"}, "reaction_energy_eV": {"rev-vdW-DF2": 0.37, "r²SCAN+rVV10": 0.33, "optB88-vdW": 0.41, "RPBE": 0.38, "range": "0.08 eV, 21% of their mean size (0.08 eV without RPBE)", "signs": "agree"}, "rates": {"about": "By transition-state theory, at kT/h over the highest in free energy of the top and the two sides, with no tunnelling, diffusion or count of equivalent paths. Where two fragments meet, a constant is per site, and is to be multiplied by both coverages. The adsorbate's atoms vibrate harmonically on a rigid slab, with imaginary modes and those under 50 cm⁻¹ raised to that, which understates the entropy of what is loosely bound.", "°C": [200, 300, 400], "forward": {"rev-vdW-DF2_zero_point_change_to_the_top_eV": -0.13, "rev-vdW-DF2_prefactor_over_the_top_at_300_°C_per_s": "1.1e+13", "log10_rate_constant_per_s": {"rev-vdW-DF2": [2.6, 4.5, 5.8], "r²SCAN+rVV10": [1.8, 3.9, 5.3], "optB88-vdW": [1.9, 3.9, 5.3], "RPBE": [2.1, 4.1, 5.5], "range": [0.8, 0.6, 0.5], "range_without_RPBE": [0.8, 0.6, 0.5]}}, "backward": {"rev-vdW-DF2_zero_point_change_to_the_top_eV": -0.14, "rev-vdW-DF2_prefactor_over_the_top_at_300_°C_per_s": "7.6e+12", "log10_rate_constant_per_s": {"rev-vdW-DF2": [6.6, 7.7, 8.5], "r²SCAN+rVV10": [5.4, 6.7, 7.6], "optB88-vdW": [6.3, 7.4, 8.3], "RPBE": [6.2, 7.4, 8.2], "range": [1.2, 1.0, 0.9], "range_without_RPBE": [1.2, 1.0, 0.9]}}}, "in_rev-vdW-DF2": {"apart": {"cyclo[CCHCH(O)CH2CH2CH]*": "O to 2 W; C to 1 W; C to 3 W; C to 2 W; H to 1 W", "O*": "O to 3 W", "OH*": "O to 3 W", "cyclo[CCCH2CH2CH(O)CH]*": "O to 2 W; C to 1 W; C to 3 W (×2)"}, "along_the_path": {"before": {"eV_against_the_top_on_the_structures_mesh": -1.02, "parting_C7–H8_Å": 1.13, "forming_H8–O15_Å": 2.13, "bonded": "O to 2 W; C to 1 W; C to 3 W; C to 2 W; H to 1 W; O to 3 W"}, "top": {"eV_against_the_top_on_the_structures_mesh": 0.0, "parting_C7–H8_Å": 1.59, "forming_H8–O15_Å": 1.27, "bonded": "O to 2 W; C to 1 W; C to 3 W (×2); H to 1 W; O to 3 W"}, "after": {"eV_against_the_top_on_the_structures_mesh": -0.61, "parting_C7–H8_Å": 2.84, "forming_H8–O15_Å": 0.98, "bonded": "O to 2 W (×2); C to 1 W; C to 3 W (×2)"}}, "at_the_top": {"bonds_to_the_slab_Å": {"O1–W(s)": [2.1, 2.13], "C4–W(s)": [2.25], "C6–W(s)": [2.1, 2.21, 2.43], "C7–W(s)": [2.23, 2.29, 2.66], "H8–W(s)": [1.94], "O15–W(s)": [2.12, 2.14, 2.26]}, "own_bonds_Å": {"O1–C2": 1.46, "C2–C4": 1.51, "C4–C6": 1.46, "C6–C7": 1.49, "C7–C9": 1.54, "C2–C12": 1.54, "C9–C12": 1.56}, "bader_charge_e": -2.72, "bader_charges_e": {"O1": -1.1, "C2": 0.43, "C4": -0.21, "C6": -0.67, "C7": -0.58, "C9": 0.05, "C12": 0.04, "O15": -1.13}, "work_function_eV": {"clean": 5.02, "with_it": 4.25}, "d_band_centre_of_the_bonded_atoms_when_clean_eV": 0.0, "largest_move_of_a_slab_atom_Å": 0.13, "wavenumbers_cm-1": "1479i 106 137 181 193 267 307 312 334 346 394 415 464 474 513 608 641 740 760 792 832 838 888 924 930 990 1019 1039 1139 1164 1195 1223 1248 1281 1288 1309 1414 1428 1530 2909 2947 2965 2978 2995 3022", "structure_Å": "O1 0.00 0.00 1.66; C2 0.78 0.52 2.79; H3 1.20 -0.34 3.33; C4 1.84 1.44 2.23; H5 2.67 1.68 2.90; C6 1.22 2.51 1.48; C7 -0.17 2.97 1.72; H8 -0.47 4.53 1.71; C9 -0.57 2.72 3.19; H10 -0.04 3.46 3.82; H11 -1.65 2.91 3.31; C12 -0.22 1.29 3.68; H13 -1.13 0.67 3.76; H14 0.21 1.35 4.70; O15 -0.85 5.70 1.40; W(s) 0.61 -1.24 0.08; W(s) -0.43 1.38 0.10; W(s) 2.46 1.35 0.07; W(s) 1.60 3.98 0.02; W(s) -1.32 3.94 0.06; W(s) 0.59 6.54 0.06; W(s) -2.22 6.59 0.05"}}, "run_times": ["a search for a fragment's poses with the learned potential PET-MAD (78 atoms): 422 s on 16 vCPUs (AMD EPYC).", "a search for a step's saddles with the learned potential PET-MAD (79 atoms): 1,327 s on 16 vCPUs (AMD EPYC).", "rev-vdW-DF2 search for a saddle and its ends in our DFT code, with the learned potential PET-MAD choosing the steps (79 atoms): 1,226 s on 16 vCPUs (Intel Xeon).", "rev-vdW-DF2 relaxation of a slab in our DFT code (64 atoms): 78 s on 16 vCPUs (Intel Xeon).", "rev-vdW-DF2 single point on a slab in our DFT code, with a search for lower electronic states, 3 runs (64 to 79 atoms): 122 to 1,911 s each on 16 vCPUs (AMD EPYC, Intel Xeon).", "r²SCAN+rVV10 single point on a slab in our DFT code, with a search for lower electronic states, 2 runs (64 to 79 atoms): 151 to 244 s each on 16 vCPUs (AMD EPYC).", "optB88-vdW single point on a slab in our DFT code, with a search for lower electronic states, 2 runs (64 to 79 atoms): 45 to 113 s each on 16 vCPUs (AMD EPYC).", "RPBE single point on a slab in our DFT code, with a search for lower electronic states, 2 runs (64 to 79 atoms): 29 to 91 s each on 16 vCPUs (AMD EPYC, Intel Xeon).", "searches for saddles and their ends with a learned potential, and not DFT (79 atoms): 16 s on one shared H100.", "rev-vdW-DF2 force constants of an adsorbate by finite differences in our DFT code, 3 runs (79 atoms): 1,453 to 8,853 s each on 16 vCPUs (AMD EPYC, Intel Xeon)."]}